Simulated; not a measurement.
{"formula": "LaCrFeC2", "space_group": "I-4m2", "property": "Bader charges", "method": {"name": "r²SCAN, with Bader's analysis of the density", "program": "our DFT code", "known_error": "In our tests on over 100 crystals, our DFT code's and VASP's mean charges of an element differed by 0.01 e in the median, and by about 0.3 e at most, in perchlorates, where our DFT code's match a calculation with all the electrons."}, "notes": ["A Bader charge is not an oxidation state: in a salt it's usually smaller, and in an alloy it also counts how the atoms share the space.", "Our own script averages the atoms' charges, and gives any maximum of the density on a bond between two like atoms of a non-metal or metalloid to those atoms.", "Electrons between the atoms, as in an electride, count as an atom's unless the density has a maximum there.", "The remaining notes are on the crystal's structure and ground state.", "r²SCAN puts the magnetic metals Cr, Fe and Co too low in energy beside many of their compounds, so one that has been made can seem unstable, most of all where that element is among its competing phases.", "r²SCAN can give a metal moments that are too large, or that the real one lacks, and can choose the wrong order."], "values": {"mean_charges_e": {"La": 1.48, "Cr": 1.06, "Fe": 0.53, "C": -1.53}, "mean_basin_volumes_Å3": {"La": 20.4, "Cr": 8.9, "Fe": 9.9, "C": 12.8}}, "structure": {"cell": {"a": 3.451, "c": 10.913}, "sites": [["La", "2a", 0, 0, 0], ["Cr", "2c", 0, 0.5, 0.25], ["Fe", "2d", 0, 0.5, 0.75], ["C", "4e", 0, 0, 0.3413]], "relaxed_in": "r²SCAN", "starting_structure": "a calculated one from the Alexandria database"}, "ground_state": {"method": "r²SCAN", "program": "our DFT code", "energy_above_hull_meV_per_atom": 90, "magnetic_order": "ferromagnetic"}, "run_times": {"this_property": ["Our DFT code, r²SCAN single point with Bader charges (5 atoms, 1,568 k-points, spin-polarised): 96 s on 4 vCPUs (Intel Xeon)."]}}